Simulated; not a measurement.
{"series": "Crystals in P4/mmm with 1 P, 1+4 Pt and 1 X in the primitive cell: Hall coefficients", "what_changes": "the element X, and at times its site or the structure's type", "about": "These values are gathered from the members' own records, and the series may have further members that aren't given here. A pair of members is compared in the methods that have both. The methods disagree on it if two put it in opposite orders, each by more than any stated margin, and it's otherwise too close to tell if one is within that margin. Signs are counted likewise. A percentage is null where the mean size is within the margin. Agreement between methods doesn't show that they're right.", "quantities": [{"quantity": "the mean weak-field Hall coefficient at 295 K, for equal mean free paths, in 1e-10 m³/C", "methods_and_checks": ["Plane-wave PAW DFT, on perfect crystals at zero pressure, some of which may really be disordered, or stable only at another pressure or temperature. The main method is r²SCAN. Every method takes the main one's 0 K lattice. The transport is semiclassical, and the scattering isn't calculated: all states are assumed to have equal paths. The mean is a third of the Hall tensor's trace, and is negative for electrons. Our Hall coefficients missed their lab check, which was fixed beforehand for equal paths. In 15 nonmagnetic compounds at room temperature, two of them silicides and none an aluminide, the main method's differed from the measured ones by a median 59%, with one sign wrong, and 5 of 14 elements' signs were wrong too. For equal times the compounds' differed by 57%, with no sign wrong. With the phonons' own scattering they differed by 39%, with no sign wrong, in the 14 that gave a value. Most of the measurements are of films or were read off figures, and three doubtful ones were left out. Other studies of three of our worst misses, which we looked for only afterwards, differ from those used by up to tenfold and lie nearer to ours, so these figures may overstate our errors up to twofold."], "members": [{"member": "MgPt5P (P4/mmm)", "note": "In HSE06 the program warned of a possible lower state, with a gap or unpaired spins, though true metals can get that warning too. None was searched for.", "r²SCAN": 4.22, "PBEsol": 4.31, "LAK": 4.21, "HSE06": 3.8, "r²SCAN with spin–orbit coupling": 4.65}, {"member": "Pt5AlP (P4/mmm)", "note": "For a field along at least one axis, the Hall coefficient's sign depends on the scattering.", "r²SCAN": 6.41, "PBEsol": 5.01, "LAK": 7.8, "HSE06": 2.08, "r²SCAN with spin–orbit coupling": -0.11}, {"member": "Pt5ZnP (P4/mmm)", "note": "In HSE06 the program warned of a possible lower state, with a gap or unpaired spins, though true metals can get that warning too. None was searched for.", "r²SCAN": 4.18, "PBEsol": 4.25, "LAK": 4.15, "HSE06": 3.95, "r²SCAN with spin–orbit coupling": 4.7}, {"member": "Pt5GaP (P4/mmm)", "note": "Its lattice has imaginary harmonic phonons at 295 K in r²SCAN, of up to 3.3i meV. Whether the real crystal keeps this structure wasn't calculated. In r²SCAN the program warned that its phonons hadn't converged with their meshes. For a field along at least one axis, the Hall coefficient's sign depends on the scattering. In r²SCAN its bands' parts of the mean Hall coefficient for equal paths nearly cancel, so unequal scattering could change even its sign.", "r²SCAN": 5.35, "PBEsol": 4.24, "LAK": 5.69, "HSE06": 8.4, "r²SCAN with spin–orbit coupling": 2.45}, {"member": "Pt5AgP (P4/mmm)", "note": "In HSE06 the program warned of a possible lower state, with a gap or unpaired spins, though true metals can get that warning too. None was searched for. Its lattice has imaginary harmonic phonons at 295 K in r²SCAN, of up to 2.3i meV. Whether the real crystal keeps this structure wasn't calculated. The mean Hall coefficient's sign depends on the scattering: r²SCAN's for equal paths is the opposite of that for equal times, and so may be wrong. In r²SCAN its bands' parts of the mean Hall coefficient for equal paths nearly cancel, so unequal scattering could change even its sign.", "r²SCAN": 1.09, "PBEsol": 1.23, "LAK": 0.869, "HSE06": 0.804, "r²SCAN with spin–orbit coupling": 0.138}, {"member": "Pt5CdP (P4/mmm)", "note": "In HSE06 the program warned of a possible lower state, with a gap or unpaired spins, though true metals can get that warning too. None was searched for. For a field along at least one axis, the Hall coefficient's sign depends on the scattering.", "r²SCAN": 4.23, "PBEsol": 4.28, "LAK": 4.01, "HSE06": 3.77, "r²SCAN with spin–orbit coupling": 4.82}, {"member": "Pt5SnP (P4/mmm)", "note": "Its lattice has imaginary harmonic phonons at 295 K in r²SCAN, of up to 1.8i meV. Whether the real crystal keeps this structure wasn't calculated. For a field along at least one axis, the Hall coefficient's sign depends on the scattering.", "r²SCAN": -2.79, "PBEsol": -2.67, "LAK": -2.83, "HSE06": -2.33, "r²SCAN with spin–orbit coupling": -2.05}, {"member": "Pt5HgP (P4/mmm)", "note": "In HSE06 the program warned of a possible lower state, with a gap or unpaired spins, though true metals can get that warning too. None was searched for. For a field along at least one axis, the Hall coefficient's sign depends on the scattering.", "r²SCAN": 3.83, "PBEsol": 4.02, "LAK": 3.67, "HSE06": 3.13, "r²SCAN with spin–orbit coupling": 4.41}, {"member": "Pt5TlP (P4/mmm)", "note": "For a field along at least one axis, the Hall coefficient's sign depends on the scattering.", "r²SCAN": 5.75, "PBEsol": 5.63, "LAK": 5.59, "HSE06": 7.77, "r²SCAN with spin–orbit coupling": 5.52}], "agreement": {"margin": 0.05, "all methods": {"on_each_member's_sign": {"agree": 8, "disagree": 1}, "on_each_pair's_order": {"agree": 21, "disagree": 15}}, "PBEsol against r²SCAN": {"on_each_member's_sign": {"agree": 9, "disagree": 0}, "on_each_pair's_order": {"agree": 29, "disagree": 2, "too_close_to_tell": 5}, "mean_difference": -0.219, "mean_absolute_difference_as_percent_of_the_mean_size": 8.7, "mean_absolute_difference_in_changes_between_members_as_percent_of_their_mean_size": 19.7}, "LAK against r²SCAN": {"on_each_member's_sign": {"agree": 9, "disagree": 0}, "on_each_pair's_order": {"agree": 32, "disagree": 1, "too_close_to_tell": 3}, "mean_difference": 0.0988, "mean_absolute_difference_as_percent_of_the_mean_size": 6.8, "mean_absolute_difference_in_changes_between_members_as_percent_of_their_mean_size": 15.9}, "HSE06 against r²SCAN": {"on_each_member's_sign": {"agree": 9, "disagree": 0}, "on_each_pair's_order": {"agree": 26, "disagree": 7, "too_close_to_tell": 3}, "mean_difference": -0.0996, "mean_absolute_difference_as_percent_of_the_mean_size": 31.6, "mean_absolute_difference_in_changes_between_members_as_percent_of_their_mean_size": 73.7}, "r²SCAN with spin–orbit coupling against r²SCAN": {"on_each_member's_sign": {"agree": 8, "disagree": 1}, "on_each_pair's_order": {"agree": 22, "disagree": 11, "too_close_to_tell": 3}, "mean_difference": -0.86, "mean_absolute_difference_as_percent_of_the_mean_size": 35.6, "mean_absolute_difference_in_changes_between_members_as_percent_of_their_mean_size": 80.4}}}, {"quantity": "the mean weak-field Hall coefficient at 295 K, for equal relaxation times, in 1e-10 m³/C", "methods_and_checks": ["Plane-wave PAW DFT, on perfect crystals at zero pressure, some of which may really be disordered, or stable only at another pressure or temperature. The main method is r²SCAN. Every method takes the main one's 0 K lattice. The transport is semiclassical, and the scattering isn't calculated: all states are assumed to have equal times. The mean is a third of the Hall tensor's trace, and is negative for electrons. Our Hall coefficients missed their lab check, which was fixed beforehand for equal paths. In 15 nonmagnetic compounds at room temperature, two of them silicides and none an aluminide, the main method's differed from the measured ones by a median 59%, with one sign wrong, and 5 of 14 elements' signs were wrong too. For equal times the compounds' differed by 57%, with no sign wrong. With the phonons' own scattering they differed by 39%, with no sign wrong, in the 14 that gave a value. Most of the measurements are of films or were read off figures, and three doubtful ones were left out. Other studies of three of our worst misses, which we looked for only afterwards, differ from those used by up to tenfold and lie nearer to ours, so these figures may overstate our errors up to twofold."], "members": [{"member": "MgPt5P (P4/mmm)", "note": "In HSE06 the program warned of a possible lower state, with a gap or unpaired spins, though true metals can get that warning too. None was searched for.", "r²SCAN": 3.65, "PBEsol": 4.33, "LAK": 3.36, "HSE06": 3.0, "r²SCAN with spin–orbit coupling": 4.17}, {"member": "Pt5AlP (P4/mmm)", "note": "For a field along at least one axis, the Hall coefficient's sign depends on the scattering.", "r²SCAN": 9.99, "PBEsol": 9.79, "LAK": 10.5, "HSE06": 8.0, "r²SCAN with spin–orbit coupling": 9.0}, {"member": "Pt5ZnP (P4/mmm)", "note": "In HSE06 the program warned of a possible lower state, with a gap or unpaired spins, though true metals can get that warning too. None was searched for.", "r²SCAN": 3.49, "PBEsol": 4.07, "LAK": 3.11, "HSE06": 3.18, "r²SCAN with spin–orbit coupling": 4.25}, {"member": "Pt5GaP (P4/mmm)", "note": "Its lattice has imaginary harmonic phonons at 295 K in r²SCAN, of up to 3.3i meV. Whether the real crystal keeps this structure wasn't calculated. In r²SCAN the program warned that its phonons hadn't converged with their meshes. For a field along at least one axis, the Hall coefficient's sign depends on the scattering. In r²SCAN its bands' parts of the mean Hall coefficient for equal paths nearly cancel, so unequal scattering could change even its sign.", "r²SCAN": 9.32, "PBEsol": 9.33, "LAK": 9.58, "HSE06": 8.18, "r²SCAN with spin–orbit coupling": 7.37}, {"member": "Pt5AgP (P4/mmm)", "note": "In HSE06 the program warned of a possible lower state, with a gap or unpaired spins, though true metals can get that warning too. None was searched for. Its lattice has imaginary harmonic phonons at 295 K in r²SCAN, of up to 2.3i meV. Whether the real crystal keeps this structure wasn't calculated. The mean Hall coefficient's sign depends on the scattering: r²SCAN's for equal paths is the opposite of that for equal times, and so may be wrong. In r²SCAN its bands' parts of the mean Hall coefficient for equal paths nearly cancel, so unequal scattering could change even its sign.", "r²SCAN": -0.556, "PBEsol": -0.159, "LAK": -1.04, "HSE06": -0.771, "r²SCAN with spin–orbit coupling": -0.774}, {"member": "Pt5CdP (P4/mmm)", "note": "In HSE06 the program warned of a possible lower state, with a gap or unpaired spins, though true metals can get that warning too. None was searched for. For a field along at least one axis, the Hall coefficient's sign depends on the scattering.", "r²SCAN": 2.12, "PBEsol": 2.51, "LAK": 1.74, "HSE06": 1.45, "r²SCAN with spin–orbit coupling": 2.44}, {"member": "Pt5SnP (P4/mmm)", "note": "Its lattice has imaginary harmonic phonons at 295 K in r²SCAN, of up to 1.8i meV. Whether the real crystal keeps this structure wasn't calculated. For a field along at least one axis, the Hall coefficient's sign depends on the scattering.", "r²SCAN": -0.153, "PBEsol": -0.136, "LAK": -0.129, "HSE06": -0.067, "r²SCAN with spin–orbit coupling": 0.78}, {"member": "Pt5HgP (P4/mmm)", "note": "In HSE06 the program warned of a possible lower state, with a gap or unpaired spins, though true metals can get that warning too. None was searched for. For a field along at least one axis, the Hall coefficient's sign depends on the scattering.", "r²SCAN": 0.455, "PBEsol": 0.826, "LAK": 0.162, "HSE06": 0.097, "r²SCAN with spin–orbit coupling": 1.02}, {"member": "Pt5TlP (P4/mmm)", "note": "For a field along at least one axis, the Hall coefficient's sign depends on the scattering.", "r²SCAN": 7.26, "PBEsol": 7.6, "LAK": 6.87, "HSE06": 7.19, "r²SCAN with spin–orbit coupling": 5.36}], "agreement": {"margin": 0.05, "all methods": {"on_each_member's_sign": {"agree": 8, "disagree": 1}, "on_each_pair's_order": {"agree": 33, "disagree": 2, "too_close_to_tell": 1}}, "PBEsol against r²SCAN": {"on_each_member's_sign": {"agree": 9, "disagree": 0}, "on_each_pair's_order": {"agree": 35, "disagree": 0, "too_close_to_tell": 1}, "mean_difference": 0.287, "mean_absolute_difference_as_percent_of_the_mean_size": 8.1, "mean_absolute_difference_in_changes_between_members_as_percent_of_their_mean_size": 7.0}, "LAK against r²SCAN": {"on_each_member's_sign": {"agree": 9, "disagree": 0}, "on_each_pair's_order": {"agree": 36, "disagree": 0}, "mean_difference": -0.158, "mean_absolute_difference_as_percent_of_the_mean_size": 8.1, "mean_absolute_difference_in_changes_between_members_as_percent_of_their_mean_size": 8.0}, "HSE06 against r²SCAN": {"on_each_member's_sign": {"agree": 9, "disagree": 0}, "on_each_pair's_order": {"agree": 34, "disagree": 2}, "mean_difference": -0.591, "mean_absolute_difference_as_percent_of_the_mean_size": 14.8, "mean_absolute_difference_in_changes_between_members_as_percent_of_their_mean_size": 14.9}, "r²SCAN with spin–orbit coupling against r²SCAN": {"on_each_member's_sign": {"agree": 8, "disagree": 1}, "on_each_pair's_order": {"agree": 35, "disagree": 1}, "mean_difference": -0.218, "mean_absolute_difference_as_percent_of_the_mean_size": 22.0, "mean_absolute_difference_in_changes_between_members_as_percent_of_their_mean_size": 27.2}}}, {"quantity": "the transverse magnetoresistance at 295 K, in 10 T and for a path of 10 nm, in %", "methods_and_checks": ["Plane-wave PAW DFT, on perfect crystals at zero pressure, some of which may really be disordered, or stable only at another pressure or temperature. The main method is r²SCAN. Every method takes the main one's 0 K lattice. The transport is semiclassical, and the scattering isn't calculated: all states are assumed to have equal paths. It's a mean over three axes at right angles, and has no lab check."], "members": [{"member": "MgPt5P (P4/mmm)", "note": "In HSE06 the program warned of a possible lower state, with a gap or unpaired spins, though true metals can get that warning too. None was searched for.", "r²SCAN": 1.3, "PBEsol": 1.3, "LAK": 1.4, "HSE06": 1.3, "r²SCAN with spin–orbit coupling": 0.96}, {"member": "Pt5AlP (P4/mmm)", "r²SCAN": 1.4, "PBEsol": 1.5, "LAK": 1.5, "HSE06": 1.1, "r²SCAN with spin–orbit coupling": 1.1}, {"member": "Pt5ZnP (P4/mmm)", "note": "In HSE06 the program warned of a possible lower state, with a gap or unpaired spins, though true metals can get that warning too. None was searched for.", "r²SCAN": 1.5, "PBEsol": 1.4, "LAK": 1.5, "HSE06": 1.4, "r²SCAN with spin–orbit coupling": 1.0}, {"member": "Pt5GaP (P4/mmm)", "note": "Its lattice has imaginary harmonic phonons at 295 K in r²SCAN, of up to 3.3i meV. Whether the real crystal keeps this structure wasn't calculated. In r²SCAN the program warned that its phonons hadn't converged with their meshes.", "r²SCAN": 1.3, "PBEsol": 1.4, "LAK": 1.3, "HSE06": 1.3, "r²SCAN with spin–orbit coupling": 1.2}, {"member": "Pt5AgP (P4/mmm)", "note": "In HSE06 the program warned of a possible lower state, with a gap or unpaired spins, though true metals can get that warning too. None was searched for. Its lattice has imaginary harmonic phonons at 295 K in r²SCAN, of up to 2.3i meV. Whether the real crystal keeps this structure wasn't calculated.", "r²SCAN": 2.3, "PBEsol": 2.5, "LAK": 2.2, "HSE06": 2.0, "r²SCAN with spin–orbit coupling": 1.4}, {"member": "Pt5CdP (P4/mmm)", "note": "In HSE06 the program warned of a possible lower state, with a gap or unpaired spins, though true metals can get that warning too. None was searched for.", "r²SCAN": 1.5, "PBEsol": 1.4, "LAK": 1.6, "HSE06": 1.6, "r²SCAN with spin–orbit coupling": 1.0}, {"member": "Pt5SnP (P4/mmm)", "note": "Its lattice has imaginary harmonic phonons at 295 K in r²SCAN, of up to 1.8i meV. Whether the real crystal keeps this structure wasn't calculated.", "r²SCAN": 0.7, "PBEsol": 0.66, "LAK": 0.72, "HSE06": 0.61, "r²SCAN with spin–orbit coupling": 0.6}, {"member": "Pt5HgP (P4/mmm)", "note": "In HSE06 the program warned of a possible lower state, with a gap or unpaired spins, though true metals can get that warning too. None was searched for.", "r²SCAN": 1.9, "PBEsol": 1.8, "LAK": 1.9, "HSE06": 1.8, "r²SCAN with spin–orbit coupling": 1.3}, {"member": "Pt5TlP (P4/mmm)", "r²SCAN": 1.1, "PBEsol": 1.2, "LAK": 1.1, "HSE06": 1.2, "r²SCAN with spin–orbit coupling": 1.0}], "agreement": {"margin": 0.01, "all methods": {"on_each_member's_sign": {"agree": 9, "disagree": 0}, "on_each_pair's_order": {"agree": 24, "disagree": 9, "too_close_to_tell": 3}}, "PBEsol against r²SCAN": {"on_each_member's_sign": {"agree": 9, "disagree": 0}, "on_each_pair's_order": {"agree": 30, "disagree": 2, "too_close_to_tell": 4}, "mean_difference": 0.0178, "mean_absolute_difference_as_percent_of_the_mean_size": 6.5, "mean_absolute_difference_in_changes_between_members_as_percent_of_their_mean_size": 24.9}, "LAK against r²SCAN": {"on_each_member's_sign": {"agree": 9, "disagree": 0}, "on_each_pair's_order": {"agree": 33, "disagree": 0, "too_close_to_tell": 3}, "mean_difference": 0.0244, "mean_absolute_difference_as_percent_of_the_mean_size": 3.2, "mean_absolute_difference_in_changes_between_members_as_percent_of_their_mean_size": 14.0}, "HSE06 against r²SCAN": {"on_each_member's_sign": {"agree": 9, "disagree": 0}, "on_each_pair's_order": {"agree": 31, "disagree": 3, "too_close_to_tell": 2}, "mean_difference": -0.0767, "mean_absolute_difference_as_percent_of_the_mean_size": 8.4, "mean_absolute_difference_in_changes_between_members_as_percent_of_their_mean_size": 33.0}, "r²SCAN with spin–orbit coupling against r²SCAN": {"on_each_member's_sign": {"agree": 9, "disagree": 0}, "on_each_pair's_order": {"agree": 26, "disagree": 6, "too_close_to_tell": 4}, "mean_difference": -0.382, "mean_absolute_difference_as_percent_of_the_mean_size": 26.5, "mean_absolute_difference_in_changes_between_members_as_percent_of_their_mean_size": 60.6}}}]}